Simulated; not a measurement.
{"formula": "Sc4CuGa", "space_group": "Cm", "property": "plasma frequency and Fermi velocity", "method": {"name": "r²SCAN", "program": "The DFT code and BoltzTraP2 26.3.1", "known_error": "In our tests on 28 metals, its plasma frequencies missed the measured ones by 13% in the median and were mostly too high, most of all in the magnets Fe and FeSn, at 1.7 and 2.6 times the measured."}, "notes": ["BoltzTraP2 interpolated the bands from 448 irreducible k-points. The sums over the Fermi surface are at 300 K, without spin–orbit coupling. The plasma frequency is Drude's, unscreened. All electrons are taken to have one mean free path λ, which isn't calculated. Correlations that make electrons heavier are left out.", "These are the figures of the magnetic order that is given, and can change much with that order.", "The remaining notes are on the crystal's structure and ground state.", "r²SCAN can give a metal moments that are too large, or that the real one lacks, and can choose the wrong order."], "caution": "The crystal's structure or ground state is in some doubt; see the notes after the results.", "values": {"plasma_frequency_eV": 2.6, "rms_fermi_velocity_1e5_m_per_s": 3.26, "resistivity_times_mean_free_path_1e-16_ohm_m2": 25.4, "lowest_plasma_frequency_eV": 1.21, "highest_plasma_frequency_eV": 3.95, "resistivity_times_mean_free_path_along_best_axis_1e-16_ohm_m2": 11.9, "resistivity_times_mean_free_path_along_worst_axis_1e-16_ohm_m2": 88.3, "spin_polarisation_of_current_percent": -5}, "structure": {"cell": {"a": 11.15, "b": 3.41, "c": 7.864, "beta": 123.72}, "sites": [["Sc", "2a", 0, 0, 0], ["Sc", "2a", 0.179, 0, 0.7215], ["Sc", "2a", 0.4156, 0, 0.2768], ["Sc", "2a", 0.7336, 0, 0.4077], ["Cu", "2a", 0.706, 0, 0.0164], ["Ga", "2a", 0.4541, 0, 0.6788]], "relaxed_in": "r²SCAN", "starting_structure": "a calculated one from the Alexandria database"}, "ground_state": {"method": "r²SCAN", "program": "dft", "energy_above_hull_meV_per_atom": 65, "magnetic_order": "ferromagnetic", "kind_of_order_is_decided_in_this_method": false}, "notes_on_the_results": {"notes": ["The plasma frequency is 3.95 eV along b, 1.77 at 4° from a and 1.21 at 4° from the normal to the ab plane, with a root mean square of 2.60.", "The resistivity times λ is 11.9 × 10⁻¹⁶ Ω m² along b, 44.4 at 6° from a and 88.3 at 6° from the normal to the ab plane, with a harmonic mean of 25.4.", "The mean plasma frequency is 1.79 eV for the majority spin and 1.88 eV for the minority spin, which add in squares. In these sums the two spins have 0.30 and 0.20 states per eV and atom, with root-mean-square velocities of 2.90 and 3.74 × 10⁵ m/s. With one relaxation time, the current's spin polarisation is 5%, in favour of the minority spin.", "The remaining notes are on the crystal's structure and ground state.", "The magnetic order is undecided, since the lowest states are too close to rank with confidence."]}, "run_times": {"this_property": ["r²SCAN single point with band energies, 3 runs (6 atoms, 900 k-points, spin-polarised): from 22 s (bands at 182 k-points) to 50 s (bands at 320 k-points) on 16 vCPUs (AMD EPYC), summing to 1.9 min.", "BoltzTraP2, band interpolation and Boltzmann transport, 2 runs (6 atoms, 12 bands): 5 s (182 irreducible k-points) and 5 s (448 irreducible k-points) on 4 vCPUs (AMD EPYC).", "Together these used 31 vCPU-minutes."]}}